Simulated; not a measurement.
{"formula": "Cu5S4", "space_group": "I-42m", "property": "Bader charges", "method": {"name": "r²SCAN, with Bader's analysis of the density", "program": "our DFT code", "known_error": "In our tests on over 100 crystals, our DFT code's and VASP's mean charges of an element differed by 0.01 e in the median, and by about 0.3 e at most, in perchlorates, where our DFT code's match a calculation with all the electrons."}, "notes": ["Sites are numbered by element in the order of the structure's list, and are given only where an element's atoms differ by 0.05 e or more.", "A Bader charge is not an oxidation state: in a salt it's usually smaller, and in an alloy it also counts how the atoms share the space.", "Our own script averages the atoms' charges, and gives any maximum of the density on a bond between two like atoms of a non-metal or metalloid to those atoms.", "Electrons between the atoms, as in an electride, count as an atom's unless the density has a maximum there."], "values": {"mean_charges_e": {"Cu": 0.6, "S": -0.75}, "charges_of_unlike_sites_e": {"Cu1": 0.55, "Cu2": 0.6, "Cu3": 0.62}, "mean_basin_volumes_Å3": {"Cu": 12.3, "S": 21.5}}, "structure": {"cell": {"a": 5.278, "c": 10.567}, "sites": [["Cu", "2a", 0, 0, 0], ["Cu", "4c", 0, 0.5, 0], ["Cu", "4e", 0, 0, 0.2481], ["S", "8i", 0.2456, 0.2456, 0.373]], "relaxed_in": "r²SCAN", "starting_structure": "a calculated one from the Alexandria database"}, "ground_state": {"method": "r²SCAN", "program": "our DFT code", "energy_above_hull_meV_per_atom": 5, "magnetic_order": "none"}, "run_times": {"this_property": ["Our DFT code, r²SCAN single point with Bader charges (9 atoms, 600 k-points): 27 s on 4 vCPUs (AMD EPYC)."]}}